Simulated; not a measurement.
{"formula": "CaAl4", "space_group": "I4/mmm", "property": "surface energy and work function", "of": {"face": "(1 0 1)", "termination": "half a plane of Ca, with Al at 1.01 Å beneath it as cut"}, "method": {"name": "r²SCAN on a slab", "program": "dft", "known_error": "In our r²SCAN tests, work functions were 0.2 eV too low on average and up to 0.7 (37 faces of 16 crystals), and five elements' mean surface energies within 21% of measurement; compounds' are untested."}, "notes": ["The surface stress is rough: in our test on one face of a metal, it went from 0.8 to 1.9 N/m with the mesh and the thickness.", "The cut leaves half of one plane on each side, and a face that ends in a whole plane can have very different values.", "The cut breaks 30.7 Ca–Al (3.32 to 3.54 Å) and 15.4 Al–Al (2.65 to 3.07 Å) bonds per nm², for the two new faces together.", "The slab is bare and stoichiometric. A learned potential (PET-OMat) chose its cut and starting positions, from which r²SCAN relaxed it. A reconstruction may have been missed, and no other thickness was tried."], "structure": {"cell": {"a": 4.335, "c": 11.195}, "sites": [["Ca", "2a", 0, 0, 0], ["Al", "4d", 0, 0.5, 0.25], ["Al", "4e", 0, 0, 0.3862]], "relaxed_in": "r²SCAN", "starting_structure": "a calculated one from the Materials Project", "slab": {"atoms": 40, "thickness_A": 16.2, "surface_cell": {"a": 4.33, "b": 12.01, "gamma": 90.0}}}, "values": {"surface_energy_J_per_m2": 0.85, "work_function_eV": 3.25, "tensile_surface_stress_averaged_over_directions_N_per_m": 0.6, "outer_atoms_move_out_from_slab_middle_A": {"Ca": -0.44}}, "ground_state": {"method": "r²SCAN", "program": "dft", "energy_above_hull_meV_per_atom": 0, "magnetic_order": "none"}, "notes_on_the_results": {"notes": ["Another cut of this face gives 0.92 J/m², as the mean of its two sides."]}, "run_times": {"this_property": ["The learned potential PET-OMat, first guess at the structure, which DFT may not use (5 atoms): 15 s on 4 vCPUs (Intel Xeon).", "The learned potential PET-OMat, screening and relaxations of candidate slabs, 3 runs (at most 112 atoms): from 28 s (1 face) to 3.0 min (12 faces) on 16 vCPUs, summing to 4.2 min.", "r²SCAN relaxation in a fixed cell, 4 runs (cell with vacuum): from 21 s (20 atoms, 81 k-points, 4 steps) to 36 s (40 atoms, 27 k-points, 5 steps) on 16 vCPUs (AMD EPYC), summing to 1.8 min.", "r²SCAN single point, 6 runs: from 14 s (10 atoms, 1,105 k-points) to 38 s (40 atoms, 65 k-points, cell with vacuum) on 16 vCPUs (AMD EPYC), summing to 2.4 min.", "r²SCAN single point, 2 runs (5 atoms): 27 s (2,873 k-points) and 32 s (2,025 k-points) on 4 vCPUs (AMD EPYC).", "Together these used 2.3 vCPU-hours.", "These runs were for 4 cuts of its faces together."]}}